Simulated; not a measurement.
{"formula": "Hf12In3Al", "space_group": "P4/mmm", "property": "Bader charges", "method": {"name": "r²SCAN, with Bader's analysis of the density", "program": "our DFT code", "known_error": "In our tests on over 100 crystals, our DFT code's and VASP's mean charges of an element differed by 0.01 e in the median, and by about 0.3 e at most, in perchlorates, where our DFT code's match a calculation with all the electrons."}, "notes": ["Sites are numbered by element in the order of the structure's list, and are given only where an element's atoms differ by 0.05 e or more.", "A Bader charge is not an oxidation state: in a salt it's usually smaller, and in an alloy it also counts how the atoms share the space.", "Our own script averages the atoms' charges, and gives any maximum of the density on a bond between two like atoms of a non-metal or metalloid to those atoms.", "Electrons between the atoms, as in an electride, count as an atom's unless the density has a maximum there.", "The values leave out spin–orbit coupling."], "structure": {"cell": {"a": 4.392, "c": 17.545}, "sites": [["Hf", "1a", 0, 0, 0], ["Hf", "1b", 0, 0, 0.5], ["Hf", "2g", 0, 0, 0.2524], ["Hf", "4i", 0, 0.5, 0.1263], ["Hf", "4i", 0, 0.5, 0.3795], ["In", "1c", 0.5, 0.5, 0], ["In", "2h", 0.5, 0.5, 0.2525], ["Al", "1d", 0.5, 0.5, 0.5]], "relaxed_in": "r²SCAN", "starting_structure": "a calculated one from the Alexandria database"}, "values": {"mean_charges_e": {"Hf": 0.4, "In": -1.28, "Al": -0.92}, "charges_of_unlike_sites_e": {"Hf1": 0.43, "Hf2": 0.28, "Hf3": 0.45, "Hf4": 0.42, "Hf5": 0.37}, "mean_basin_volumes_Å3": {"Hf": 19.9, "In": 26.1, "Al": 21.6}}, "ground_state": {"method": "r²SCAN", "program": "our DFT code", "energy_above_hull_meV_per_atom": 5, "magnetic_order": "none"}, "run_times": {"this_property": ["Our DFT code, r²SCAN single point with Bader charges (16 atoms, 676 k-points): 67 s on 16 vCPUs (Intel Xeon)."]}}